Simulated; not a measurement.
{"formula": "ScMnSi2", "space_group": "Pbam", "property": "dilute substitutional solute", "of": {"solute": "B", "on_the_site_of": "Si"}, "method": {"name": "r²SCAN supercell, relaxed in a fixed cell and corrected for its strain", "program": "dft", "known_error": "In pure non-magnetic metals, plain r²SCAN missed 22 measured heats of solution by 0.13 eV on average and up to 0.5, 32 changes of volume by 0.6 Å³ and up to 3.8, with transition metals' the worst, and 18 bindings with a vacancy by 0.07 eV and up to 0.2, and all three heats at saturation were 0.3 to 0.7 eV too high; no compound was checked; no magnet was checked in this functional."}, "notes": ["An element's sites are numbered in the order in which the structure lists them.", "The remaining notes are on the crystal's structure and ground state.", "r²SCAN can give a metal moments that are too large, or that the real one lacks, and can choose the wrong order."], "caution": "Some of these results are doubtful; see the notes after them.", "values": {"replaces": "Si", "site": ["Si", "4g", 0.0397, 0.6186, 0], "heat_of_solution_from_its_element_eV": 0.96, "chemical_potential_of_the_replaced_atom_for_that_heat_from_its_element_eV": -0.14, "heat_of_solution_at_saturation_eV": 1.54, "change_of_volume_Å3_per_solute_atom": -9.9}, "structure": {"cell": {"a": 9.161, "b": 9.865, "c": 7.885}, "sites": [["Sc", "4g", 0.1657, 0.1772, 0], ["Sc", "8i", 0.174, 0.4514, 0.2466], ["Mn", "4e", 0, 0, 0.2411], ["Mn", "8i", 0.0832, 0.7471, 0.2529], ["Si", "4g", 0.0397, 0.6186, 0], ["Si", "4g", 0.1278, 0.8892, 0], ["Si", "4h", 0.0402, 0.6165, 0.5], ["Si", "4h", 0.1023, 0.9035, 0.5], ["Si", "8i", 0.1624, 0.1785, 0.3493]], "relaxed_in": "r²SCAN", "starting_structure": "a calculated one from the Materials Project"}, "ground_state": {"method": "r²SCAN", "program": "dft", "energy_above_hull_meV_per_atom": 7, "magnetic_order": "antiferromagnetic"}, "notes_on_the_results": {"notes": ["One atom of B took the place of one of Si in an antiferromagnetic supercell of 96 atoms that repeats every 9.2 Å, and the atoms were relaxed in the fixed cell. Each of five unlike sites was calculated.", "Its heat of solution on Si1 is 0.96 eV, counted from α-rhombohedral B (space group R-3m). That is for the growth of the host that favours the solute most, with a chemical potential, counted from the element at 0 K, of −0.14 eV for Si, in equilibrium with solid MnSi from the Materials Project and solid Mn₅Si₃ from the Materials Project. The heat would be 1.16 eV on Si3, 1.32 eV on Si2, 1.40 eV on Si5 and 1.51 eV on Si4. At saturation the heat on Si1 is 1.54 eV, with chemical potentials, counted from the elements at 0 K, of −0.58 eV for B and −0.14 eV for Si, in equilibrium with solid MnSi from the Materials Project, solid ScSi from the Materials Project, solid Mn₅Si₃ from the Materials Project and solid Sc₂MnB₆ from OQMD. That heat depends on how stable solid Sc₂MnB₆ really is, for which only a predicted structure was used. The higher the heat at saturation, the less dissolves there. The other elements' sites weren't calculated, and may be cheaper.", "With the B on Si1, relaxing moves the nearest atoms: 2 Mn by 0.21 Å inwards; 2 Si by between 0.13 Å inwards and 0.12 Å outwards; 6 Sc by 0.06 Å inwards on average. The B ends 0.15 Å off the site, and as nearest neighbours has 2 Si at 2.16 to 3.06 Å, 2 Mn at 2.28 Å and 6 Sc at 2.72 to 2.75 Å. By the cell's stress and the host's bulk modulus, each atom of B would shrink the crystal by 9.9 Å³, or 67% of a mean atom's volume. For the fixed cell's strain, 0.02 eV has been taken off its energy there. For a large misfit, larger cells changed the heats by up to 0.2 eV in our three tests, and may change them by more. The B has next to no moment.", "On Si3 the B would change the volume by −5.2 Å³, has a moment of 0.11 μB, and has 1 Si at 2.05 Å and 2 Mn at 2.30 Å. On Si2 it would change the volume by −8.7 Å³, has next to no moment, and has 4 Mn at 2.30 to 2.43 Å, 5 Sc at 2.61 to 2.98 Å and 1 Si at 2.64 Å. On Si5 it would change the volume by −6.4 Å³, has next to no moment, and has 2 Si at 2.19 to 2.62 Å, 3 Mn at 2.26 to 2.63 Å and 3 Sc at 2.55 to 2.76 Å. On Si4 it would change the volume by −3.3 Å³, ends 0.60 Å off the site, has a moment of 0.16 μB, and has 4 Mn at 2.27 to 2.35 Å and 3 Si at 2.31 to 2.37 Å.", "No site between the atoms was calculated, and B usually prefers one in a metal. Each cell was relaxed again after the B had been pushed 0.3 Å off its place, so that no symmetry could hold it. That gained no more than 0.02 eV. A lower form may still have been missed. Zero-point motion and the entropy of vibrations are left out."]}, "run_times": {"this_property": ["Choice of a supercell: 1 s on 16 vCPUs (Intel Xeon).", "r²SCAN single point, 8 runs (96 atoms, 96 k-points, spin-polarised): 4.2 to 12 min each on 16 vCPUs, summing to 64 min.", "r²SCAN relaxation in a fixed cell, 15 runs (96 atoms, 18 k-points, spin-polarised): from 2.4 min (4 steps) to 6.2 min (6 steps) on 16 vCPUs, summing to 66 min.", "Together these used 35 vCPU-hours.", "Its runs, timed or not, include those on the perfect crystal, but not any shared ones behind its elements' energies and its competing phases."]}}